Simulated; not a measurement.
{"formula": "CaBe2As2", "space_group": "P-3m1", "property": "orbital make-up of the electronic states", "method": {"name": "r²SCAN, with Löwdin's projections of the states", "program": "our DFT code", "known_error": "In our tests on 61 crystals, our DFT code and VASP agreed within 0.05 eV on a centre and 1 point on a share nine times in ten, but another choice of orbitals often changes a share by 10 to 60% of itself, and typically moves a centre by 0.1 eV, or by 0.3 for an early metal's d and 0.7 for a metal's p."}, "notes": ["Our DFT code projects the states on free atoms' orbitals, made orthogonal by Löwdin's method, and our own script averages over energy, so counts and shares are approximate.", "A shell's centre is the mean energy of the middle 80% of its filled states, over all its element's atoms, and its marks are the means around their 10% and 90% points. Its count includes its share of the bonds, so a formally empty shell has one too.", "Energies are from the valence-band top, and states are counted down to −17 eV. A shell may have gaps between its marks, so its centre is a mean and needn't be a level. Weight in a distant band can pull a mark far out, and the centre too.", "The shares of the highest filled and the lowest empty state are means over any states that are degenerate with them. Those within 0.3 eV can differ, since a flatter band nearby can outweigh that state.", "The rest of the states lies in shells that aren't named, such as most elements' outer s, or in no orbital, as between the atoms. Most metals' empty p shells aren't projected on, so their neighbours' counts and shares take in part of that weight.", "The empty d shell of Ca is projected on for the shares, and not for the counts.", "The d shell of Ca is wide enough to take in part of the neighbours' states, so its weight in the filled states can be too high."], "values": {"filled_shells": {"As 4s": {"electrons_per_atom": 1.4, "centre_eV": -11.25, "lower_mark_eV": -12.2, "upper_mark_eV": -7.5}, "As 4p": {"electrons_per_atom": 4.1, "centre_eV": -3.13, "lower_mark_eV": -5.3, "upper_mark_eV": -1.3}}, "shares_within_0.3_eV_of_the_valence_band_top_percent": {"As 4p": 87, "Ca 3d": 4, "the rest": 10}, "shares_within_0.3_eV_of_the_conduction_band_bottom_percent": {"Ca 3d": 53, "As 4p": 9, "As 4s": 5, "the rest": 33}, "shares_of_the_highest_filled_state_percent": {"As 4p": 92, "the rest": 8}, "shares_of_the_lowest_empty_state_percent": {"Ca 3d": 46, "As 4p": 9, "As 4s": 7, "the rest": 37}}, "structure": {"cell": {"a": 3.873, "c": 6.788}, "sites": [["Ca", "1a", 0, 0, 0], ["Be", "2d", "1/3", "2/3", 0.3766], ["As", "2d", "1/3", "2/3", 0.7193]], "relaxed_in": "r²SCAN", "starting_structure": "a calculated one from the Materials Project"}, "ground_state": {"method": "r²SCAN", "program": "our DFT code", "energy_above_hull_meV_per_atom": 0, "magnetic_order": "none"}, "notes_on_the_results": {"notes": ["The remaining notes are on the crystal's structure and ground state.", "At its size, the gap in r²SCAN is typically 20 to 40% too narrow, by our tests, and can be under half the real one."]}, "run_times": {"this_property": ["Our DFT code, r²SCAN single point with density of states, 2 runs (5 atoms, 405 k-points, 2,312-point k-mesh for the density of states): 13 s each on 4 vCPUs (AMD EPYC).", "Of these, the runs added for the analysis of the shells (methods run: r²SCAN) used 52 vCPU-seconds.", "Of these, the runs added for the analysis of the band edges (methods run: r²SCAN) used 52 vCPU-seconds.", "A calculation may also rest on runs that weren't added for it."]}}